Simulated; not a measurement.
{"formula": "AuIn2", "space_group": "Fm-3m", "property": "relaxed structure and ground state", "method": {"name": "LAK", "program": "VASP 6.6.1", "in_general": "The crystal is relaxed with density functional theory in VASP, a plane-wave PAW code, using LAK, a meta-GGA functional, with spin. DFT starts from a learned potential's guess (PET-MAD or PET-OMat) where that lies near the starting structure, and from the starting structure too where the guess goes far. A few collinear magnetic orders are tried wherever a moment survives, and the relaxation keeps the starting symmetry unless such an order lowers it. All this is at 0 K, for perfectly ordered crystals, without zero-point energy, spin–orbit coupling, a Hubbard U or long-range dispersion forces. VASP gives the energies, forces and stresses, and our own optimiser moves the atoms and the cell, with the stress corrected for the finite cutoff."}, "structure": {"cell": {"a": 6.742}, "sites": [["Au", "4a", 0, 0, 0], ["In", "8c", 0.25, 0.25, 0.25]], "relaxed_in": "LAK", "starting_structure": "a measured one from the Crystallography Open Database", "before_relaxation": {"space_group": "Fm-3m", "cell": {"a": 6.502}, "sites": [["Au", "4a", 0, 0, 0], ["In", "8c", 0.25, 0.25, 0.25]]}}, "values": {"volume_Å3_per_atom": 25.54, "density_g_per_cm3": 9.25, "formation_energy_eV_per_atom": -0.283, "band_gap_eV": 0.0, "magnetic_order": "none"}, "measured": ["Measured at an unlisted temperature: a = 6.502 Å (Wyckoff, Crystal Structures, volume 1, 1963; COD 9009001). The relaxed volume is 11.5% larger."], "notes_on_the_results": {"notes": ["Relaxed AuIn₂: space group Fm-3m, 3 atoms in the primitive cell, 25.54 Å³ per atom, 9.25 g/cm³", "Neighbours: Au has 8 In at 2.92 Å [cube]. In has 4 Au at 2.92 Å and 6 In at 3.37 Å.", "Formation energy: −0.283 eV per atom, from fcc Au (space group Fm-3m) and tetragonal In (space group I4/mmm).", "Magnetism: no moments. No lower state came from starting with parallel spins.", "Band gap (LAK): none, so it is a metal. The density of states at the Fermi level, averaged over about 0.1 eV, is 0.35 per eV per atom."]}, "run_times": {"this_calculation": ["VASP, LAK single point, 3 runs (3 atoms, light settings): from 41 s (7×7×7 k-mesh) to 96 s (7×7×7 k-mesh, spin-polarised) on 4 vCPUs (AMD EPYC), summing to 3.1 min.", "The learned potential PET-OMat, finite-difference Hessian to precondition DFT's relaxation, 2 runs (3 atoms): 12 to 15 s each on 4 vCPUs (Intel Xeon).", "VASP, LAK relaxation, 2 runs (3 atoms): 3.7 min (7×7×7 k-mesh, 5 steps) and 5.0 min (11×11×11 k-mesh, 3 steps) on 4 vCPUs (AMD EPYC).", "VASP, LAK single point with band energies (3 atoms, 8×8×8 k-mesh, bands at 68 k-points): 2.1 min on 4 vCPUs (Intel Xeon).", "Together these used 57 vCPU-minutes."]}}